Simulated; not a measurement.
{"formula": "Ag2AlGeS4", "space_group": "I-4", "property": "band gap", "method": {"name": "HSE06, without phonons or spin–orbit coupling", "program": "dft", "known_error": "We have no test on such magnets, and in our tests on 44 magnetic insulators of 3d metals HSE06 missed the measured gap by 0.7 eV on average."}, "notes": ["Whether the gap is direct is judged in the zone of the magnetic cell, which is twice as large as the crystal's primitive cell and folds its bands.", "The remaining notes are on the crystal's structure and ground state.", "r²SCAN can choose the wrong magnetic order, or give one to a crystal that really has none."], "structure": {"cell": {"a": 5.771, "c": 10.757}, "sites": [["Ag", "2a", 0, 0, 0], ["Ag", "2c", 0, 0.5, 0.25], ["Al", "2b", 0, 0, 0.5], ["Ge", "2d", 0, 0.5, 0.75], ["S", "8g", 0.2187, 0.2376, 0.6195]], "relaxed_in": "r²SCAN", "starting_structure": "a calculated one from the Alexandria database"}, "values": {"band_gap_eV": 0.61, "gap_type": "indirect", "least_direct_gap_eV": 0.85, "sizes_of_the_largest_moments_within_atomic_spheres_μB": {"Ge": 0.16, "S": 0.11}}, "ground_state": {"method": "r²SCAN", "program": "dft", "energy_above_hull_meV_per_atom": 114, "band_gap_eV": 0.19, "magnetic_order": "antiferromagnetic"}, "run_times": {"this_property": ["HSE06 single point with band energies, 3 runs (16 atoms, 24 k-points, spin-polarised): from 74 s (bands at 10 k-points) to 90 s (bands at 15 k-points) on 16 vCPUs (AMD EPYC), summing to 4.2 min.", "PBEsol+U single point (16 atoms, 12 k-points, spin-polarised): 7 s on 4 vCPUs (AMD EPYC).", "HSE06 single point (16 atoms, 24 k-points, spin-polarised): 30 s on 16 vCPUs (AMD EPYC).", "Together these used 76 vCPU-minutes."]}}